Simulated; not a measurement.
{"formula": "MnIrSn", "space_group": "F-43m", "property": "relaxed structure and ground state", "method": {"name": "vdW-DF-cx", "program": "VASP 6.6.1", "in_general": "The crystal is relaxed with density functional theory in VASP, a plane-wave PAW code, using vdW-DF-cx, a nonlocal van der Waals functional, with spin. DFT starts from a learned potential's guess (PET-MAD or PET-OMat) where that lies near the starting structure, and from the starting structure too where the guess goes far. A few collinear magnetic orders are tried wherever a moment survives, and the relaxation keeps the starting symmetry unless such an order lowers it. All this is at 0 K, for perfectly ordered crystals, without zero-point energy, spin–orbit coupling or a Hubbard U. VASP gives the energies, forces and stresses, and our own optimiser moves the atoms and the cell, with the stress corrected for the finite cutoff.", "caveats": ["This functional's exchange is a GGA's, which makes a magnetic insulator's gap far too narrow, or closes it. In our test rev-vdW-DF2 gave NiCl₂ 1.0 eV, where HSE06 gave 4.2."]}, "notes": ["This functional's exchange is a GGA's, which makes a magnetic insulator's gap far too narrow, or closes it. In our test rev-vdW-DF2 gave NiCl₂ 1.0 eV, where HSE06 gave 4.2."], "caution": "Some of these results are doubtful; see the notes after them.", "structure": {"cell": {"a": 6.077}, "sites": [["Mn", "4a", 0, 0, 0], ["Ir", "4c", 0.25, 0.25, 0.25], ["Sn", "4b", 0.5, 0.5, 0.5]], "relaxed_in": "vdW-DF-cx", "starting_structure": "a calculated one from the Open Quantum Materials Database", "before_relaxation": {"space_group": "F-43m", "cell": {"a": 6.149}, "sites": [["Mn", "4a", 0, 0, 0], ["Ir", "4c", 0.25, 0.25, 0.25], ["Sn", "4b", 0.5, 0.5, 0.5]]}}, "values": {"volume_Å3_per_atom": 18.7, "density_g_per_cm3": 10.83, "formation_energy_eV_per_atom": -0.05, "band_gap_eV": 0.0, "magnetic_order": "antiferromagnetic", "net_spin_moment_μB_per_formula_unit": 0.0, "largest_atomic_spin_moment_μB": 3.44}, "notes_on_the_results": {"notes": ["Relaxed MnIrSn: space group F-43m, 3 atoms in the primitive cell, 18.70 Å³ per atom, 10.83 g/cm³", "Neighbours: Mn has 4 Ir at 2.63 Å and 6 Sn at 3.04 Å. Ir has 4 Mn at 2.63 Å and 4 Sn at 2.63 Å. Sn has 4 Ir at 2.63 Å and 6 Mn at 3.04 Å.", "Formation energy: −0.050 eV per atom, from antiferromagnetic fcc Mn (space group Fm-3m, not its usual form), fcc Ir (space group Fm-3m) and white Sn (space group I4_1/amd; vdW-DF-cx puts this form 56 meV per atom lower than grey Sn).", "Magnetism: antiferromagnetic, with no net moment. Spins are opposed in half of the Mn–Mn pairs at 4.30 Å and in all at 6.08 Å. The spins form alternating (111) layers, 3.5 Å apart. The moments within atomic spheres, whose radii are about 0.4 of each atom's shortest bond and so grow with it, are Mn ±3.44, Ir ±0.04 μB.", "This is the lowest state found from six collinear starts. On the structure relaxed from parallel spins, rougher runs with fewer k-points give the states these energies in meV per Mn, by the share of Mn–Mn pairs that are opposed: 2/3 at 4.31 Å and none at 6.09 Å, −162; this order (half at 4.31 Å and all at 6.09 Å), −157; 2/3 at 4.31 Å and 1/3 at 6.09 Å, −156; 7/12 at 4.31 Å and half at 6.09 Å, −139; parallel, 0. With each relaxed and with the full k-points, this state lies 166 meV per Mn below parallel spins. The order that is lowest in the list ends 5.9 meV per Mn above this one. The list leaves out further states, from −103 up.", "This order shifts atoms by up to 0.04 Å, which is averaged out in the structure above.", "Band gap (vdW-DF-cx): none, so it is a metal. The density of states at the Fermi level, averaged over about 0.1 eV, is 0.56 per eV per atom."]}, "run_times": {"this_calculation": ["The learned potential PET-OMat, first guess at the structure, which DFT may not use (3 atoms): 10 s on 4 vCPUs (AMD EPYC).", "VASP, vdW-DF-cx single point, 12 runs (spin-polarised): from 27 s (3 atoms, 432 k-points, light settings) to 5.7 min (12 atoms, 128 k-points, light settings) on 16 vCPUs, summing to 26 min.", "The learned potential PET-OMat, finite-difference Hessian to precondition DFT's relaxation, 4 runs: from 10 s (6 atoms) to 15 s (3 atoms) on 4 vCPUs (AMD EPYC), summing to 49 s.", "VASP, vdW-DF-cx relaxation, 4 runs (spin-polarised): from 91 s (3 atoms, 7×7×7 k-mesh, 3 steps) to 18 min (6 atoms, 196 k-points, 6 steps) on 16 vCPUs, summing to 26 min.", "VASP, vdW-DF-cx single point with band energies (6 atoms, 500 k-points, bands at 98 k-points, spin-polarised): 5.5 min on 16 vCPUs (AMD EPYC).", "Together these used 15 vCPU-hours."]}}